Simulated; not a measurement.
{"formula": "MoTe2", "space_group": "R3m", "property": "electronic permittivity and Born charges", "method": {"name": "HSE06 perturbation theory, with the ions held, on the structure from r²SCAN+rVV10", "program": "dft", "known_error": "In our tests of HSE06 on 19 crystals without moments, the electronic permittivity was typically 2% from the measured one, and at worst 35% too low."}, "notes": ["Those differ slightly, which adds to the error of any difference between the runs, and can by itself fail a check.", "The indices and the reflectance, at normal incidence, hold well below the gap and above the vibrations, and the polarisability is by Clausius and Mossotti's relation. A single permittivity is a mean over directions, and the single index and the reflectance follow from the mean electronic permittivity. The principal indices are listed lowest first, and the birefringence is their spread.", "Tensors have x along a and y in the plane of a and b, and a Born tensor is that of the atom at its site's listed position, with a row for each direction of the field. An element's sites are numbered in the structure's order.", "The structure's stability wasn't tested in HSE06.", "The values leave out spin–orbit coupling.", "The remaining notes are on the crystal's structure and ground state.", "Without spin–orbit coupling, a narrow gap in r²SCAN+rVV10 of a compound of Sb, Te, Hg or Tl can be too wide as well as too narrow."], "caution": "Some of these results are doubtful; see the notes after them.", "values": {"electronic_permittivity": 14.8, "refractive_index": 3.85, "principal_refractive_indices": [2.849, 4.26, 4.26], "birefringence": 1.411, "reflectance_below_the_gap": 0.345, "electronic_polarisability_Å3_per_formula_unit": 15.2, "electronic_permittivity_tensor": [[18.2, 0, 0], [0, 18.2, 0], [0, 0, 8.12]], "born_charges_e": [{"site": "Mo", "mean": -2.63, "tensor": [[-3.26, 0, 0], [0, -3.26, 0], [0, 0, -1.36]]}, {"site": "Te1", "mean": 1.35, "tensor": [[1.65, 0, 0], [0, 1.65, 0], [0, 0, 0.74]]}, {"site": "Te2", "mean": 1.28, "tensor": [[1.61, 0, 0], [0, 1.61, 0], [0, 0, 0.63]]}]}, "measured": ["Measured on MoTe2 (2H, P63/mmc): electronic permittivity 20.3 (in the basal plane, infrared reflectivity).", "Measured on MoTe2 (2H, P63/mmc): electronic permittivity 8.4 (along c, from reflectance at 1.6 um, at liquid-nitrogen temperature).", "Measured on MoTe2 (2H, P63/mmc): refractive index 4.84 (at 1550 nm, in the basal plane, spectroscopic ellipsometry).", "Measured on MoTe2 (2H, P63/mmc): refractive index 3.3 (at 1550 nm, along c, spectroscopic ellipsometry).", "Measured on MoTe2 (2H, P63/mmc): refractive index 4.9 (single crystal, in the basal plane, 77 K, long-wavelength limit, n-type).", "Measured on MoTe2 (P63/mmc): size of the birefringence 1.54 (roughly, negative, for light of 1,550 nm, by spectroscopic ellipsometry, on exfoliated multilayer flakes)."], "structure": {"cell": {"a": 3.546, "c": 21.336}, "sites": [["Mo", "3a", 0, 0, 0], ["Te", "3a", 0, 0, 0.2494], ["Te", "3a", 0, 0, 0.4174]], "relaxed_in": "r²SCAN+rVV10", "starting_structure": "a calculated one from the Alexandria database"}, "ground_state": {"method": "r²SCAN+rVV10", "program": "dft", "energy_above_hull_meV_per_atom": 0, "magnetic_order": "none"}, "notes_on_the_results": {"notes": ["Where the gap without exact exchange is narrow or closed, as it is here, HSE06's electronic permittivity can be far off."]}, "run_times": {"this_property": ["HSE06 single point (3 atoms, 100 k-points): 9 s on 16 vCPUs (AMD EPYC).", "HSE06 DFPT permittivity and Born charges with their ground state (3 atoms, 100 k-points): 3.7 min on 16 vCPUs (AMD EPYC).", "HSE06 DFPT permittivity and Born charges with their ground state (3 atoms, 400 k-points): 5.8 min on 32 vCPUs (AMD EPYC).", "r²SCAN DFPT permittivity and Born charges with their ground state (3 atoms, 100 k-points): 47 s on 4 vCPUs (AMD EPYC).", "r²SCAN DFPT permittivity and Born charges with their ground state (3 atoms, 338 k-points, further k-points of its own for the field's response): 20 s on 4 vCPUs (AMD EPYC).", "Together these used 4.2 vCPU-hours."]}}